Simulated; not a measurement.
{"formula": "BaSc2F8", "space_group": "C2", "property": "infrared spectrum", "method": {"name": "r²SCAN, from the harmonic vibrations at Γ and the Born charges", "program": "dft", "known_error": "In our tests of r²SCAN on 200 measured infrared and Raman lines of 41 crystals, half of the frequencies were within 1.6% and nine in ten within 7%, soft ones worst, but no intensity was compared with a measurement."}, "notes": ["By symmetry, the optical modes are 15A + 15B, seen in both Raman and infrared spectra.", "Only a few kinds of bond are examined in naming a mode's motion, so it may also stretch others.", "The lines are at their harmonic, transverse frequencies. Stability away from Γ wasn't calculated. Intensities are areas, averaged over directions and for a mole of the formula as it's written. A relative one has the largest as 100. Brackets give the direction of the field that is absorbed. Only the main shares of the kinetic energy are given.", "The remaining notes are on the crystal's structure and ground state.", "The gap of a halide in r²SCAN is typically 25 to 35% too narrow, by our tests."], "caution": "Some of these results are doubtful; see the notes after them.", "values": {"infrared_active_lines": 30, "strongest_line_cm-1": 495, "its_intensity_km_per_mol": 870, "total_intensity_km_per_mol": 4186, "highest_polar_longitudinal_frequency_cm-1": 633, "lines": [{"frequency_cm-1": 75, "symmetry": "A (∥ b)", "relative_intensity": 1, "raman_active": true, "kinetic_energy": "F 87%"}, {"frequency_cm-1": 91, "symmetry": "B (⊥ b)", "relative_intensity": 6, "raman_active": true, "kinetic_energy": "Ba 55%, F 31%"}, {"frequency_cm-1": 91, "symmetry": "A (∥ b)", "relative_intensity": 6, "raman_active": true, "kinetic_energy": "Ba 46%, F 42%"}, {"frequency_cm-1": 96, "symmetry": "B (⊥ b)", "relative_intensity": 23, "raman_active": true, "kinetic_energy": "F 51%, Ba 45%"}, {"frequency_cm-1": 117, "symmetry": "B (⊥ b)", "relative_intensity": 2, "raman_active": true, "kinetic_energy": "F 88%"}, {"frequency_cm-1": 131, "symmetry": "B (⊥ b)", "relative_intensity": 7, "raman_active": true, "kinetic_energy": "F 92%"}, {"frequency_cm-1": 138, "symmetry": "A (∥ b)", "relative_intensity": 8, "raman_active": true, "kinetic_energy": "F 90%"}, {"frequency_cm-1": 147, "symmetry": "A (∥ b)", "relative_intensity": 1, "raman_active": true, "kinetic_energy": "F 95%"}, {"frequency_cm-1": 163, "symmetry": "B (⊥ b)", "relative_intensity": 11, "raman_active": true, "kinetic_energy": "F 90%"}, {"frequency_cm-1": 178, "symmetry": "A (∥ b)", "relative_intensity": 4, "raman_active": true, "kinetic_energy": "F 68%, Sc 31%"}, {"frequency_cm-1": 185, "symmetry": "B (⊥ b)", "relative_intensity": 10, "raman_active": true, "kinetic_energy": "F 64%, Sc 34%"}, {"frequency_cm-1": 187, "symmetry": "A (∥ b)", "relative_intensity": 10, "raman_active": true, "kinetic_energy": "F 89%"}, {"frequency_cm-1": 208, "symmetry": "A (∥ b)", "relative_intensity": 14, "raman_active": true, "kinetic_energy": "F 77%, Sc 22%"}, {"frequency_cm-1": 213, "symmetry": "B (⊥ b)", "relative_intensity": 2, "raman_active": true, "kinetic_energy": "F 88%"}, {"frequency_cm-1": 231, "symmetry": "B (⊥ b)", "relative_intensity": 5, "raman_active": true, "kinetic_energy": "F 84%"}, {"frequency_cm-1": 236, "symmetry": "A (∥ b)", "relative_intensity": 0, "raman_active": true, "kinetic_energy": "F 79%, Sc 21%"}, {"frequency_cm-1": 263, "symmetry": "A (∥ b)", "relative_intensity": 0, "raman_active": true, "kinetic_energy": "F 98%"}, {"frequency_cm-1": 268, "symmetry": "B (⊥ b)", "relative_intensity": 0, "raman_active": true, "kinetic_energy": "F 99%"}, {"frequency_cm-1": 310, "symmetry": "A (∥ b)", "relative_intensity": 0, "raman_active": true, "kinetic_energy": "F 62%, Sc 38%"}, {"frequency_cm-1": 324, "symmetry": "B (⊥ b)", "relative_intensity": 11, "raman_active": true, "kinetic_energy": "F 72%, Sc 27%"}, {"frequency_cm-1": 337, "symmetry": "A (∥ b)", "relative_intensity": 1, "raman_active": true, "kinetic_energy": "F 62%, Sc 38%", "motion": "stretches Sc–F"}, {"frequency_cm-1": 345, "symmetry": "B (⊥ b)", "relative_intensity": 2, "raman_active": true, "kinetic_energy": "F 76%, Sc 24%"}, {"frequency_cm-1": 418, "symmetry": "A (∥ b)", "relative_intensity": 24, "raman_active": true, "kinetic_energy": "F 94%", "motion": "stretches Sc–F"}, {"frequency_cm-1": 436, "symmetry": "B (⊥ b)", "relative_intensity": 98, "raman_active": true, "kinetic_energy": "F 72%, Sc 28%", "motion": "stretches Sc–F"}, {"frequency_cm-1": 453, "symmetry": "A (∥ b)", "relative_intensity": 62, "raman_active": true, "kinetic_energy": "F 79%, Sc 21%", "motion": "stretches Sc–F"}, {"frequency_cm-1": 456, "symmetry": "B (⊥ b)", "relative_intensity": 38, "raman_active": true, "kinetic_energy": "F 59%, Sc 41%", "motion": "stretches Sc–F"}, {"frequency_cm-1": 485, "symmetry": "A (∥ b)", "relative_intensity": 25, "raman_active": true, "kinetic_energy": "F 65%, Sc 35%", "motion": "stretches Sc–F"}, {"frequency_cm-1": 495, "symmetry": "B (⊥ b)", "relative_intensity": 100, "raman_active": true, "kinetic_energy": "F 54%, Sc 45%", "motion": "stretches Sc–F"}, {"frequency_cm-1": 565, "symmetry": "B (⊥ b)", "relative_intensity": 4, "raman_active": true, "kinetic_energy": "F 99%", "motion": "stretches Sc–F"}, {"frequency_cm-1": 568, "symmetry": "A (∥ b)", "relative_intensity": 3, "raman_active": true, "kinetic_energy": "F 72%, Sc 28%", "motion": "stretches Sc–F"}]}, "structure": {"cell": {"a": 14.132, "b": 4.801, "c": 4.908, "beta": 100.45}, "sites": [["Ba", "2a", 0, 0, 0], ["Sc", "4c", 0.1909, 0.6351, 0.7115], ["F", "4c", 0.0836, 0.4651, 0.8593], ["F", "4c", 0.0965, 0.8905, 0.5067], ["F", "4c", 0.2002, 0.3684, 0.4047], ["F", "4c", 0.2013, 0.9147, 0.0374]], "relaxed_in": "r²SCAN", "starting_structure": "a calculated one from the Alexandria database"}, "ground_state": {"method": "r²SCAN", "program": "dft", "energy_above_hull_meV_per_atom": 23, "magnetic_order": "none"}, "notes_on_the_results": {"notes": ["The second strongest line, at 436 cm⁻¹, is 98% as strong as the strongest, so a small error could make them change places.", "The Born charges, as means over directions and each element's atoms, are 2.72 for Ba, 3.61 for Sc and −1.24 for F. A line's dipole needn't follow from the mean Born charges, since their principal values run from −2.18 to −0.70 for F.", "The remaining notes are on the crystal's structure and ground state.", "Another structure of this formula, one built by analogy with a form of BaY₂F₈, in space group C2/m, lies 7 meV per atom below the crystal."]}, "run_times": {"this_property": ["r²SCAN DFPT Γ-point phonons, permittivity and Born charges with their ground state (11 atoms, 60 k-points, further k-points of its own for the field's response): 38 s on 16 vCPUs (Intel Xeon)."]}}